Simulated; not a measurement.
{"formula": "AgPd2Te2", "space_group": "C2/m", "property": "relaxed structure and formation energy", "method": {"name": "r²SCAN", "program": "dft", "known_error": "On compounds other than oxides and halides in our tests, it missed measured formation enthalpies by 0.06 eV per atom and volumes by 1.6% on average. Its competing phases and elements may have used any of our builds. Put on one zero, their energies agreed within 0.13 meV per atom in nine of ten, but about one magnetic run in fifty ended in another state."}, "notes": ["A learned potential took the relaxation's first steps, and DFT finished it. No distortion of lower symmetry was looked for, except any that an order of spins or orbitals brings, so the crystal may be unstable against one.", "The values with spin–orbit coupling rest on a further run, with no atom moved. All the others leave it out.", "The hull is built from a list of measured and predicted phases of these elements, in the same method. Most of those were relaxed by a learned potential and then loosely by DFT, which in a few left the potential's cell as it was.", "In our tests the cohesive energies of 22 transition metals missed by 0.4 eV per atom on average, and a compound carries its elements' errors in proportion.", "The states at the Fermi level are averaged over about 0.1 eV.", "The formation energy is relative to fcc Ag, fcc Pd (ferromagnetic in r²SCAN, unlike the real metal; the moments lower that metal by about 10 meV per Pd atom) and trigonal Te.", "Our list of phases has no other structure of this formula, so none was compared."], "values": {"formation_energy_eV_per_atom": -0.194, "energy_above_hull_meV_per_atom": 111, "cohesive_energy_eV_per_atom": 3.32, "band_gap_eV": 0.0, "states_at_fermi_level_per_eV_per_atom": 0.7, "unenhanced_sommerfeld_coefficient_mJ_per_K2_per_mol_of_atoms": 1.64, "density_g_per_cm3": 8.72, "volume_Å3_per_atom": 21.93, "magnetic_order": "none", "formation_energy_with_spin_orbit_eV_per_atom": -0.187, "band_gap_with_spin_orbit_eV": 0.0, "states_at_fermi_level_with_spin_orbit_per_eV_per_atom": 0.7, "dimensions_of_bonding": 3, "is_polar": false, "nearest_neighbours_Å": {"Pd–Te": 2.72, "Ag–Pd": 2.83}, "neighbours": {"Ag": "6 Pd (2 at 2.83 and 4 at 2.84 Å) and 6 Te (2 at 3.15 and 4 at 3.17 Å)", "Pd": "5 Te (3 at 2.72, 1 at 2.82 and 1 at 3.29 Å) and 3 Ag (1 at 2.83 and 2 at 2.84 Å)", "Te": "5 Pd (3 at 2.72, 1 at 2.82 and 1 at 3.29 Å) and 3 Ag (1 at 3.15 and 2 at 3.17 Å)"}, "shortest_distances_of_other_pairs_Å": {"Pd–Pd": 3.37}, "lowest_mixture_of_other_formulas": [{"formula": "Pd3Te2", "space_group": "R32", "share_of_atoms": 0.625, "formation_energy_eV_per_atom": -0.398, "structure_is_from": "OQMD"}, {"formula": "Ag2Te", "space_group": "P2_1/c", "share_of_atoms": 0.3, "formation_energy_eV_per_atom": -0.103, "structure_is_from": "our own calculations"}, {"formula": "PdTe2", "space_group": "P-3m1", "share_of_atoms": 0.075, "formation_energy_eV_per_atom": -0.334, "structure_is_from": "the Materials Project"}], "energy_above_that_mixture_meV_per_atom": 111}, "structure": {"cell": {"a": 7.861, "b": 4.562, "c": 6.115, "beta": 90.11}, "sites": [["Ag", "2a", 0, 0, 0], ["Pd", "4i", 0.334, 0, 0.1736], ["Te", "4i", 0.3315, 0, 0.7122]], "relaxed_in": "r²SCAN", "before_relaxation": {"source": "a calculated one from the Alexandria database", "space_group": "C2/m", "cell": {"a": 8.287, "b": 4.501, "c": 5.869, "beta": 91.77}, "sites": [["Ag", "2a", 0, 0, 0], ["Pd", "4i", 0.3263, 0, 0.1868], ["Te", "4i", 0.3461, 0, 0.7035]]}}, "notes_on_the_results": {"notes": ["The crystal's structure is within 0.1 Å of space group P-3m1.", "Through its 6 Te, Ag shares faces with 6 Pd, edges with 6 Ag, and corners with 12 Pd. Through its 5 Te, Pd shares faces with 3 Ag, edges with 6 Pd, and corners with 6 Ag and 8 Pd (Pd–Te–Pd 113 to 179°).", "The strongest bonds, judged by their lengths, form a three-dimensional network, which would be layers without the Pd–Te bonds of 3.29 Å or more.", "No lower state came from starting with parallel or opposed spins."]}, "run_times": {"relaxation_and_ground_state": ["The learned potential PET-MAD, first guess at the structure, which DFT may not use (5 atoms): 16 s on 4 vCPUs (AMD EPYC).", "r²SCAN single point, 9 runs (5 atoms): from 9 s (90 k-points, spin-polarised) to 21 s (847 k-points) on 4 vCPUs, summing to 2.0 min.", "r²SCAN single point, 4 runs (10 atoms, 192 k-points, spin-polarised, light settings): 11 to 17 s each on 16 vCPUs (AMD EPYC), summing to 58 s.", "r²SCAN relaxation, 2 runs (5 atoms): 18 s (400 k-points, 12 steps) and 22 s (847 k-points, 11 steps) on 16 vCPUs (AMD EPYC).", "r²SCAN single point with band energies (5 atoms, 420 k-points, bands at 540 k-points): 12 s on 16 vCPUs (AMD EPYC).", "r²SCAN single point with density of states (5 atoms, 180 k-points, 1,440-point k-mesh for the density of states): 10 s on 16 vCPUs (AMD EPYC).", "r²SCAN+SOC single point with density of states (5 atoms, 180 k-points, 1,440-point k-mesh for the density of states): 26 s on 16 vCPUs (AMD EPYC).", "Together these used 48 vCPU-minutes."]}}